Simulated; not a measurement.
{"formula": "NaYbSe2", "space_group": "R-3m", "property": "orbital make-up of the electronic states", "method": {"name": "r²SCAN, with Löwdin's projections of the states", "program": "our DFT code", "known_error": "In our tests on 61 crystals, our DFT code and VASP agreed within 0.05 eV on a centre and 1 point on a share nine times in ten, but another choice of orbitals often changes a share by 10 to 60% of itself, and typically moves a centre by 0.1 eV, or by 0.3 for an early metal's d and 0.7 for a metal's p."}, "notes": ["Our DFT code projects the states on free atoms' orbitals, made orthogonal by Löwdin's method, and our own script averages over energy, so counts and shares are approximate.", "A shell's centre is the mean energy of the middle 80% of its filled states, over all its element's atoms, and its marks are the means around their 10% and 90% points. Its count includes its share of the bonds, so a formally empty shell has one too.", "Energies are from the Fermi level, and states are counted down to −12 eV, or −17 for Yb 5d and Se 4p. A shell may have gaps between its marks, so its centre is a mean and needn't be a level. Weight in a distant band can pull a mark far out, and the centre too.", "Densities of states are of both spins, and are converged to about 5%, except beside narrow peaks and in dips. Those at the Fermi level are averaged over about 0.1 eV, so beside a steep edge they take in its tail.", "The rest of the states lies in shells that aren't named, such as most elements' outer s, or in no orbital, as between the atoms. Most metals' empty p shells aren't projected on, so their neighbours' counts and shares take in part of that weight.", "The d shell of Yb is wide enough to take in part of the neighbours' states, so its weight in the filled states and at the Fermi level can be too high.", "These states are calculated without spin–orbit coupling, which would split Se 4p and Yb 4f.", "The remaining notes are on the crystal's structure and ground state.", "r²SCAN binds trivalent Yb too weakly, by about 0.6 eV for each Yb atom beyond its usual error, and divalent YbCl₂ by 0.4, in our tests against measurement. It also puts Yb's filled 4f levels too high, which narrows the gap of a compound of divalent Yb or closes it.", "r²SCAN can give a metal moments that are too large, or that the real one lacks, and can choose the wrong order."], "caution": "The crystal's structure or ground state is in some doubt; see the notes after the results.", "values": {"filled_shells": {"Yb 5d": {"electrons_per_atom": 1.9, "centre_eV": null, "lower_mark_eV": null, "upper_mark_eV": -1.1}, "Yb 4f": {"electrons_per_atom": 13.3, "centre_eV": -1.49, "lower_mark_eV": -2.1, "upper_mark_eV": -0.8}, "Se 4p": {"electrons_per_atom": 4.8, "centre_eV": -1.66, "lower_mark_eV": -2.9, "upper_mark_eV": -0.6}}, "states_at_the_fermi_level_per_eV_per_atom": 0.75, "mean_states_per_eV_per_atom_in_ranges_from_the_fermi_level": {"−1.5 to 0 eV": 1.67, "−0.3 to 0 eV": 0.37, "0 to 0.3 eV": 0.78, "0 to 1.5 eV": 0.17}, "shares_at_the_fermi_level_percent": {"Yb 4f": 69, "Se 4p": 29, "Yb 5d": 1, "the rest": 1}, "states_at_the_fermi_level_per_eV_per_atom_of_its_element": {"Yb 5d": 0.032, "Yb 4f": 2.06, "Se 4p": 0.43}}, "structure": {"cell": {"a": 4.118, "c": 20.473}, "sites": [["Na", "3a", 0, 0, 0], ["Yb", "3b", 0, 0, 0.5], ["Se", "6c", 0, 0, 0.2427]], "relaxed_in": "r²SCAN", "starting_structure": "a measured one from the Crystallography Open Database"}, "ground_state": {"method": "r²SCAN", "program": "our DFT code", "energy_above_hull_meV_per_atom": 11, "magnetic_order": "antiferromagnetic"}, "notes_on_the_results": {"notes": ["Part of Yb 5d lies far down, among the s bands, which pull its lower mark down to −11.8 eV, and can pull its centre too, which comes out at −3.94 eV, so neither is given as a value.", "Within 1.5 eV of the Fermi level the density of states, per eV and atom and averaged over about 0.1 eV, is highest (3.82) at the lower end of that range. Within 1.5 eV of the Fermi level it is lowest (0.000) at the upper end of that range.", "The remaining notes are on the crystal's structure and ground state.", "Learned potentials relaxed some other structures of this formula and put them higher, and DFT didn't calculate them, so one may still be lower.", "With an open 4f shell on Yb, the crystal may really have a gap: in our tests r²SCAN left none in NaYbS₂, to which HSE06 gave 2.2 eV."]}, "run_times": {"this_property": ["Our DFT code, r²SCAN single point with density of states (8 atoms, 405 k-points, 2,890-point k-mesh for the density of states, spin-polarised): 80 s on 16 vCPUs (AMD EPYC)."]}}